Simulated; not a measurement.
{"what": "The least recoil energy that knocks Mo off a surface, as in sputtering and in the ion step of plasma atomic layer etching", "surface": "a monolayer of MoS₂, then modified (S replaced by O: 12 in the cell, or 8.6 per nm²)", "kick": "It's given to the Mo atom, along the outward normal.", "series": "Other records change the material, its ending, the modifier, its coverage, the kicked atoms or the angle.", "method": "Born–Oppenheimer molecular dynamics in plane-wave PAW DFT, with r²SCAN in VASP, a cutoff of 400 eV and no dipole correction. It has Γ alone, Gaussian smearing of 0.08 eV, whose free energy it follows, and the PAW files Mo, O and S.", "search": "The kicked atoms are given one common velocity, and the rest start still, at 0 K. Velocity Verlet moves them on VASP's forces, with no thermostat and a time step that keeps each move under about 0.1 Å. As bonds stretch, the electrons are solved again from spin-polarised starts, and a lower state is taken. A trial near the threshold then goes back to about where that state became the lower. The energy that it still gains is added to the outward motion of the kicked atoms and their ligands. A trial ends once the leading atom has turned back, or has come clear, with whatever it carries, by 2.5 Å more than the covalent radii's sum and at least 4 Å, or by 0.8 Å less once it's over the whole slab and pulled by under 0.2 eV/Å. One that does neither in 1.6 ps or 700 steps, or that nears the slab's next image, counts as not leaving. One that is clear counts as leaving if it has energy to spare. That is its kinetic energy along the normal, less the binding that remains and the numerical drift of the total energy, of which a hot molecule, or one with atoms that weren't kicked, is charged only its rise's share. The binding comes from the slab and the fragment calculated apart, each neutral and as it stands. Kicks are tried until one that takes it off and one that doesn't lie within 6%. That assumes that a stronger kick never does less, which can fail where the atom runs into others or can take them with it. Where that seemed likely, a weaker kick was tried too.", "limits": "This is one site and one direction, and counts only the first flight. What leaves is taken to be neutral, and the electrons stay in their lowest state that was found. Their total spin is free to change, which a real flight may be too quick for, and would then cost more. There are no vibrations, which would spread the threshold, and no spin–orbit coupling, which would lower it for a heavy open-shell atom. It isn't the ion energy at which sputtering begins, since an ion passes on only part of its energy, and that has to be turned outwards.", "check_against_measurements": "Three thresholds in r²SCAN were checked against electron-beam damage. A threshold's largest part is the energy to free an atom, which was checked by 24 elements' cohesive energies, without zero-point or spin–orbit terms. In r²SCAN those are a mean of 0.36 eV (6%) off, and the differences between elements 0.51 eV (25%), of which 94% have the right sign. The three thresholds meet the marks that were set beforehand, and those differences miss theirs, of 20%. Neither check has a surface of this sort, so it's unchecked.", "slab": "Mo₁₆O₁₂S₂₀, over 140 Å². The sheet has the bulk crystal's lattice, and hangs free. The modified layer is the lowest, in r²SCAN+rVV10 in our DFT code, of those that learned potentials proposed after 34,558 trial structures. A plasma leaves a layer that is less ordered, and often thicker. Its lattice is r²SCAN+rVV10's, from our DFT code. Its free atoms were relaxed in r²SCAN in VASP, to a largest force of 0.04 eV/Å.", "threshold_in_r²SCAN": {"eV": 15.5, "between_eV": [15.46, 16.31], "found": "where the spare energy vanishes, by interpolation", "the_Mo_leaves_just_above_it_as": "MoO"}, "the_kicked_atoms": {"about": "In r²SCAN, before the kick. Bonds are judged by distance, up to 1.25 times the covalent radii's sum, but none is counted between a compound's cations, and only one for an H on a non-metal. Bader's charges scatter by about 0.1 e between like atoms.", "kicked_mass_Da": 96.0, "depth_of_the_Mo_under_the_highest_atom_Å": 1.63, "bonds_to_the_rest_Å": {"Mo–S": [2.4, 2.41, 2.41], "Mo–O": [2.07, 2.15, 2.15]}, "in_the_way": "Going straight, a kicked Mo would pass 1.84 Å from O 47. They're 2.15 Å apart at rest, and their covalent radii sum to 2.20. So it probably has to squeeze past, and the threshold may not be a measure of its bonds alone.", "Bader_charges_e": {"the_kicked_Mo": 1.48, "mean_of_the_atoms_that_hold_it": {"O": -0.95, "S": -0.53}}, "the_slab's_gap_on_these_k_points_eV": 1.07}, "frozen_removal_energy": {"about": "The energy to take the kicked atoms far away with every atom frozen, theirs and the slab's, as single points on the r²SCAN structure. The slab and the free atoms are each neutral, and each the lowest that a few starting spins led to. The other methods start from r²SCAN's electronic states, and only rVV10 has long-range dispersion. Nothing relaxes, so it's more than a desorption energy.", "eV": {"r²SCAN": 13.45, "r²SCAN+rVV10": 13.77, "PBEsol": 14.75, "RPBE": 12.52, "HSE06": 13.77}, "the_methods": "agree that it costs energy", "spread_eV": 2.23, "spread_%_of_r²SCAN's": 16.6, "moments_in_r²SCAN_μB": {"free Mo": 6, "the slab that is left": 1.96}}, "trials_in_r²SCAN": [{"kick_eV": 15.46, "outcome": "MoO comes clear, but would fall back", "after_fs": 378, "steps_calculated": 142, "highest_rise_Å": 6.09, "kinetic_energy_along_the_normal_eV": 0.18, "binding_that_remains_eV": 0.37, "spare_eV": -0.13, "gained_by_changes_of_spin_state_eV": 0.24, "drift_of_the_total_energy_%_of_the_kick": -0.8}, {"kick_eV": 16.31, "outcome": "MoO leaves", "after_fs": 174, "steps_calculated": 71, "highest_rise_Å": 5.03, "kinetic_energy_along_the_normal_eV": 1.65, "binding_that_remains_eV": 0.46, "spare_eV": 1.21, "gained_by_changes_of_spin_state_eV": 0.3, "drift_of_the_total_energy_%_of_the_kick": -0.2}, {"kick_eV": 19.12, "outcome": "MoO leaves", "after_fs": 140, "steps_calculated": 67, "highest_rise_Å": 5.31, "kinetic_energy_along_the_normal_eV": 4.09, "binding_that_remains_eV": 0.21, "spare_eV": 3.88, "gained_by_changes_of_spin_state_eV": 0.25, "drift_of_the_total_energy_%_of_the_kick": 0.0}], "least_energy_of_a_particle_that_could_give_the_kick": {"about": "By the kinematics of one elastic head-on collision, from the r²SCAN threshold. They hold only for one direct hit from behind the atom, as by an electron that has crossed a thin foil, and aren't thresholds for a plasma's ions.", "an_ion_eV": {"He": 101.0, "Ne": 27.1, "Ar": 18.7, "Kr": 15.6, "Xe": 15.9}, "an_electron_keV": 467.0}, "tests_of_the_method": {"The frozen removal energy in r²SCAN on a shifted 2×2 mesh": {"eV": 13.43, "difference_eV": -0.02, "difference_%": -0.1}}, "structure": {"about": "In Å, with atoms counted from 0.", "cell": [[12.693, 0.0, 0.0], [-6.346, 10.992, 0.0], [0.0, 0.0, 17.1]], "symbols": ["S", "S", "S", "S", "S", "S", "S", "S", "S", "S", "S", "S", "S", "S", "S", "S", "Mo", "Mo", "Mo", "Mo", "Mo", "Mo", "Mo", "Mo", "Mo", "Mo", "Mo", "Mo", "Mo", "Mo", "Mo", "Mo", "S", "S", "S", "O", "O", "O", "O", "O", "S", "O", "O", "O", "O", "O", "O", "O"], "positions": [[1.573, 0.915, 1.961], [-0.009, 3.656, 1.961], [-1.587, 6.405, 1.963], [-3.181, 9.165, 1.962], [4.758, 0.905, 1.97], [3.166, 3.663, 2.094], [1.574, 6.418, 1.971], [-0.02, 9.15, 1.97], [7.941, 0.925, 2.116], [6.355, 3.667, 1.988], [4.766, 6.421, 1.988], [3.183, 9.165, 2.116], [11.113, 0.922, 1.979], [9.532, 3.677, 1.98], [7.942, 6.419, 2.101], [6.363, 9.166, 1.979], [0.001, 1.834, 3.537], [-1.579, 4.582, 3.537], [-3.107, 7.368, 3.58], [-4.755, 10.085, 3.536], [3.154, 1.748, 3.573], [1.504, 4.609, 3.573], [-0.019, 7.318, 3.534], [-1.607, 10.068, 3.534], [6.28, 1.867, 3.588], [4.82, 4.616, 3.584], [3.169, 7.255, 3.588], [1.514, 10.036, 3.633], [9.603, 1.883, 3.591], [7.952, 4.523, 3.592], [6.306, 7.376, 3.591], [4.845, 10.125, 3.592], [3.154, 3.654, 5.146], [7.907, 0.967, 5.17], [7.953, 6.425, 5.163], [4.713, 0.862, 4.663], [1.566, 0.869, 4.656], [4.763, 6.41, 4.685], [6.345, 3.67, 4.685], [1.516, 6.401, 4.663], [3.203, 9.115, 5.17], [-0.085, 9.113, 4.662], [-1.496, 0.97, 4.683], [-1.536, 6.421, 4.657], [-3.101, 3.674, 4.681], [-3.143, 9.202, 4.656], [6.391, 9.22, 4.681], [-0.052, 3.671, 4.657]], "held_atoms": [], "kicked_atoms": [16], "direction_of_the_kick": [0, 0, 1], "moves_of_over_0.2_Å_by_the_end_of_the_trial_at_16.31_eV": {"S 0": [0.15, -0.13, 0.49], "S 1": [-0.01, 0.27, 0.43], "S 5": [-0.17, -0.11, 0.34], "S 12": [0.3, 0.16, 1.46], "Mo 16": [0.18, 0.08, 5.03], "Mo 17": [-0.02, 0.28, 0.31], "Mo 19": [0.21, -0.15, 0.32], "Mo 20": [0.08, -0.2, 0.38], "Mo 21": [-0.12, 0.18, 0.38], "Mo 28": [-0.28, 0.05, 0.34], "Mo 31": [-0.09, -0.27, 0.36], "S 32": [0.0, 0.0, 0.25], "S 33": [-0.17, -0.06, 0.17], "O 35": [0.13, -0.14, 0.15], "O 36": [0.51, -0.37, 0.32], "O 39": [-0.05, 0.17, 0.15], "S 40": [-0.13, -0.12, 0.18], "O 42": [0.61, 0.34, 2.79], "O 43": [0.02, 0.23, 0.12], "O 44": [-0.21, 0.09, 0.19], "O 45": [0.19, -0.11, 0.13], "O 46": [0.01, -0.19, 0.19], "O 47": [-0.05, 0.62, 0.33]}}, "run_times": ["r²SCAN relaxation in VASP (48 atoms): 380 s on 16 vCPUs (AMD EPYC).", "single point in VASP (r²SCAN), 8 runs (46 to 48 atoms): 94 to 610 s each on 16 vCPUs (AMD EPYC, Intel Xeon).", "single points of a free atom or molecule in VASP, in several spin states (r²SCAN), 5 runs (1 to 2 atoms): 260 to 427 s each on 16 vCPUs (AMD EPYC, Intel Xeon).", "a leg of a r²SCAN trajectory in VASP, 13 runs (48 atoms): 1,728 to 4,686 s each on 16 vCPUs (AMD EPYC, Intel Xeon).", "single points in VASP (r²SCAN, r²SCAN+rVV10, PBEsol, RPBE), 2 runs (47 to 48 atoms): 104 to 200 s each on 16 vCPUs (AMD EPYC, Intel Xeon).", "single points of a free atom or molecule in VASP, in several spin states (r²SCAN, r²SCAN+rVV10, PBEsol, RPBE) (1 atoms): 277 s on 16 vCPUs (AMD EPYC).", "r²SCAN single point in VASP, with Bader's charges by critic2 (48 atoms): 141 s on 16 vCPUs (AMD EPYC).", "single points in VASP (r²SCAN, HSE06), 2 runs (47 to 48 atoms): 325 to 684 s each on 16 vCPUs (AMD EPYC).", "single points of a free atom or molecule in VASP, in several spin states (r²SCAN, HSE06) (1 atoms): 234 s on 16 vCPUs (AMD EPYC)."]}